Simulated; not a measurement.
{"formula": "Sr2MnSbSe5", "space_group": "Cmc2_1", "property": "orbital make-up of the electronic states", "method": {"name": "r²SCAN+rVV10, with Löwdin's projections of the states", "program": "our DFT code", "known_error": "In our tests on 61 crystals, our DFT code and VASP agreed within 0.05 eV on a centre and 1 point on a share nine times in ten, but another choice of orbitals often changes a share by 10 to 60% of itself, and typically moves a centre by 0.1 eV, or by 0.3 for an early metal's d and 0.7 for a metal's p."}, "notes": ["Our DFT code projects the states on free atoms' orbitals, made orthogonal by Löwdin's method, and our own script averages over energy, so counts and shares are approximate.", "A shell's centre is the mean energy of the middle 80% of its filled states, over all its element's atoms, and its marks are the means around their 10% and 90% points. Its count includes its share of the bonds, so a formally empty shell has one too.", "Energies are from the Fermi level, and states are counted down to −12 eV, or −17 for Sb 5s, Sb 5p and Se 4p. A shell may have gaps between its marks, so its centre is a mean and needn't be a level. Weight in a distant band can pull a mark far out, and the centre too.", "Densities of states are of both spins, and are converged to about 5%, except beside narrow peaks and in dips. Those at the Fermi level are averaged over about 0.1 eV, so beside a steep edge they take in its tail.", "The rest of the states lies in shells that aren't named, such as most elements' outer s, or in no orbital, as between the atoms. Most metals' empty p shells aren't projected on, so their neighbours' counts and shares take in part of that weight.", "The empty d shell of Sr is projected on for the shares, and not for the counts.", "The d shell of Sr is wide enough to take in part of the neighbours' states, so its weight at the Fermi level can be too high.", "These states are calculated without spin–orbit coupling, which would split Sb 5p and Se 4p.", "The remaining notes are on the crystal's structure and ground state.", "Without a U, r²SCAN+rVV10 can turn an insulating sulfide or selenide with moments into a metal, as r²SCAN did GaV₄S₈ in our tests, though most such metals had no gap in HSE06 either.", "r²SCAN+rVV10 can give a metal moments that are too large, or that the real one lacks, and can choose the wrong order."], "caution": "The crystal's structure or ground state is in some doubt; see the notes after the results.", "structure": {"cell": {"a": 4.148, "b": 18.08, "c": 12.759}, "sites": [["Sr", "4a", 0, 0.1112, 0], ["Sr", "4a", 0, 0.1264, 0.3562], ["Mn", "4a", 0, 0.4479, 0.2638], ["Sb", "4a", 0, 0.2048, 0.6544], ["Se", "4a", 0, 0.026, 0.6688], ["Se", "4a", 0, 0.2853, 0.0049], ["Se", "4a", 0, 0.3138, 0.3166], ["Se", "4a", 0, 0.3493, 0.676], ["Se", "4a", 0, 0.4912, 0.9311]], "relaxed_in": "r²SCAN+rVV10", "starting_structure": "a calculated one from the Alexandria database"}, "values": {"filled_shells": {"Mn 3d": {"electrons_per_atom": 5.3, "centre_eV": -2.94, "lower_mark_eV": -4.1, "upper_mark_eV": -1.0}, "Sb 5s": {"electrons_per_atom": 1.9, "centre_eV": -8.35, "lower_mark_eV": -13.0, "upper_mark_eV": -0.9}, "Sb 5p": {"electrons_per_atom": 2.4, "centre_eV": null, "lower_mark_eV": null, "upper_mark_eV": -2.0}, "Se 4p": {"electrons_per_atom": 4.9, "centre_eV": -2.31, "lower_mark_eV": -4.2, "upper_mark_eV": -0.8}}, "states_at_the_fermi_level_per_eV_per_atom": 0.36, "mean_states_per_eV_per_atom_in_ranges_from_the_fermi_level": {"−1.5 to 0 eV": 0.65, "−0.3 to 0 eV": 0.46, "0 to 0.3 eV": 0.23, "0 to 1.5 eV": 0.074}, "shares_at_the_fermi_level_percent": {"Se 4p": 71, "Mn 3d": 12, "Sb 5s": 7, "Sr 4d": 3, "Sb 5p": 2, "the rest": 3}, "states_at_the_fermi_level_per_eV_per_atom_of_its_element": {"Sr 4d": 0.055, "Mn 3d": 0.4, "Sb 5s": 0.23, "Sb 5p": 0.065, "Se 4p": 0.46}}, "ground_state": {"method": "r²SCAN+rVV10", "program": "our DFT code", "energy_above_hull_meV_per_atom": 59, "magnetic_order": "ferromagnetic", "kind_of_order_is_decided_in_this_method": false}, "notes_on_the_results": {"notes": ["Part of Sb 5p lies far down, among the s bands, which pull its lower mark down to −11.0 eV, and can pull its centre too, which comes out at −4.26 eV, so neither is given as a value.", "Within 1.5 eV of the Fermi level the density of states, per eV and atom and averaged over about 0.1 eV, is highest (1.31) at −1.25 eV. Unaveraged, it is under 0.002, as in a gap or a very light band, from about +0.93 to +1.58 eV.", "The remaining notes are on the crystal's structure and ground state.", "The magnetic order is undecided, since the lowest states are too close to rank with confidence."]}, "run_times": {"this_property": ["Our DFT code, r²SCAN+rVV10 single point with density of states, 2 runs (18 atoms, 243 k-points, 1,536-point k-mesh for the density of states, spin-polarised): 10 to 11 min each on 16 vCPUs (AMD EPYC).", "Of these, the runs added for the analysis of the shells (methods run: r²SCAN+rVV10) used 3.0 vCPU-hours.", "Of these, the runs added for the analysis of the Fermi level (methods run: r²SCAN+rVV10) used 2.7 vCPU-hours.", "A calculation may also rest on runs that weren't added for it."]}}